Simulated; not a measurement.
{"formula": "CdGa4Sb4Se", "space_group": "R3m", "property": "point defect", "of": {"defect": "C on Sb's site", "site": ["Sb", "3a", 0, 0, 0.7481]}, "method": {"name": "HSE06 supercell at one k-point, with the atoms held where r²SCAN+rVV10 left them after a search in PBEsol, and corrected for its size", "program": "VASP 6.6.1, with our DFT code for the band gap and the permittivities, and pydefect 0.10.1 for the correction"}, "notes": ["Only the nearest neighbours are listed, so longer bonds may be left out.", "A shallow level's depth isn't the hybrid's own, since the model takes its mass and permittivity from the study in r²SCAN.", "The remaining notes are on the crystal's structure and ground state.", "The ground state's two gaps alone don't show whether spin–orbit coupling has inverted the bands.", "With spin–orbit coupling a gap in r²SCAN+rVV10 is usually too narrow, unless the bands are inverted, so it needn't be nearer the real one than the gap without."], "caution": "Some of these results are doubtful; see the notes after them.", "values": {"host_band_gap_eV": 0.8, "stable_charges": [0, -1], "transition_levels": [{"charges": "0/-1", "above_valence_band_eV": 0.03, "below_conduction_band_eV": 0.77, "kind": "shallow acceptor"}]}, "structure": {"cell": {"a": 4.312, "c": 53.007}, "sites": [["Cd", "3a", 0, 0, 0], ["Ga", "3a", 0, 0, 0.1981], ["Ga", "3a", 0, 0, 0.3986], ["Ga", "3a", 0, 0, 0.5979], ["Ga", "3a", 0, 0, 0.7982], ["Sb", "3a", 0, 0, 0.1481], ["Sb", "3a", 0, 0, 0.5479], ["Sb", "3a", 0, 0, 0.7481], ["Sb", "3a", 0, 0, 0.9478], ["Se", "3a", 0, 0, 0.3526]], "relaxed_in": "r²SCAN+rVV10", "starting_structure": "a calculated one, made by putting other elements into a structure from the Materials Project or the Crystallography Open Database and relaxing it with the learned potential PET-OMat"}, "ground_state": {"method": "r²SCAN+rVV10", "program": "our DFT code", "energy_above_hull_meV_per_atom": 7, "magnetic_order": "none"}, "notes_on_the_results": {"notes": ["Charges from +1 to −1 were calculated, in a supercell of 70 atoms whose images lie 11.4 Å apart. There, at one mean-value k-point, away from Γ, VASP relaxed ten defect structures with PBEsol, and then, with r²SCAN+rVV10, the best at each charge that the defect held. A relaxation stops, often at its first step in the second functional, once it is predicted to gain under 4 meV more in the first or 8 meV in the second, and that gain is counted. One that runs out of steps may have up to 50 meV left. The size correction (after Kumagai and Oba) uses a static permittivity of 13.3, from our DFT code's perturbation theory with r²SCAN. That functional gives this crystal a direct gap of only 0.47 eV, so the permittivity is a rough one, from a coarse k-mesh that avoids the points of high symmetry. Of three sites it is on the one that is lowest at a charge of −1, by 0.29 and 0.64 eV in PBEsol. Its other charges were started only there, and on another site its levels may differ. Of the four sites that Sb has, only three were calculated.", "VASP then ran HSE06 on two of the defect's structures and on the perfect cell, with the atoms held. Those are the states that were stable in r²SCAN or might become so, and the hybrid hasn't tested any other charge. The valence-band top is the perfect cell's highest level, moved by r²SCAN's step from its k-point to the true top, and the gap of 0.8 eV is HSE06's by our DFT code. These values leave out spin–orbit coupling, which narrows the ground state's gap by 0.21 eV.", "As the Fermi level rises through the gap, the defect's charge goes from 0 to −1. (0/−1) is shallow: no deeper state of its hole was found, and a hydrogen-like model with a calculated band mass of 0.35 free-electron masses binds it by roughly 0.026 eV. No positive state was found to be stable in the gap.", "Counting from the valence-band top, the study from r²SCAN+rVV10's energies, in the same gap, has (0/−1) shallow, about 0.026 eV from the valence-band top by a hydrogen-like model.", "At a charge of −1, it has 4 Ga at 2.05 to 2.08 Å, where Sb had 4 Ga at 2.64 Å.", "In HSE06 some of the charge is in a band at a charge of 0, so that state is left out.", "These further numbers aren't settled. A state at a charge of 0 isn't counted, since some of the charge is in a band. If it is counted, then by HSE06's own states, at 0 and −1, (0/−1) lies 0.09 eV inside the valence band. The energy of so spread a hole depends on the cell. At its one k-point, the perfect crystal's highest filled level lies 0.28 eV below the valence-band top, and the hole gains up to 0.07 eV by exchange with itself.", "The remaining notes are on the crystal's structure and ground state.", "In r²SCAN+rVV10, a gap as narrow as this crystal's is often half the real one, or less."], "on_the_method": {"known_error": "Only two deep acceptors' levels were checked, which were 0.06 and 0.13 eV deeper than measured."}}, "run_times": {"this_property": ["Our DFT code, r²SCAN single point, 2 runs (10 atoms): 5 s (49 k-points) and 10 s (169 k-points) on 4 vCPUs (AMD EPYC 9R45).", "Our DFT code, r²SCAN single point with band energies, 2 runs (10 atoms, 100 k-points): 11 s (bands at 20 k-points) and 19 s (bands at 55 k-points) on 4 vCPUs.", "Our DFT code, HSE06 single point with band energies (10 atoms, 64 k-points, bands at 3 k-points): 2.7 min on 16 vCPUs (AMD EPYC).", "Our DFT code, r²SCAN single point with band energies (10 atoms, 100 k-points, bands at 4 k-points): 11 s on 4 vCPUs (AMD EPYC).", "Our DFT code, r²SCAN DFPT permittivity and Born charges with their ground state (10 atoms, 25 k-points): 5.5 min on 4 vCPUs (AMD EPYC).", "Our DFT code, r²SCAN DFPT Γ-point phonons with their ground state (10 atoms, 25 k-points): 6.0 min on 16 vCPUs (AMD EPYC).", "pydefect, finite-size charge corrections, 10 runs: 2 to 4 s each on 4 vCPUs, summing to 29 s.", "Its runs, timed or not, include those on the perfect crystal, and the semilocal search for the defect's structures."]}}